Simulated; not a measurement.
{"formula": "Y8PtTe4Se3", "space_group": "R-3m", "property": "optical response and colour of a metal", "method": {"name": "r²SCAN+rVV10", "program": "dft", "known_error": "In our tests on 21 metals, its reflectance near 633 nm missed the measured one by 4 percentage points in the median, but by 19 to 28 in copper, TiN and AuAl₂, and in an earlier test by 38 in VN."}, "notes": ["The spectrum is that of independent particles, without local fields or spin–orbit coupling. The free electrons' damping isn't calculated, but taken as 0.1 eV. The transitions between bands are smeared by 0.1 eV, and their lifetimes, which would smooth peaks and dips, are left out.", "A reflectance is a flat surface's at normal incidence, and the colour is that of its mirror reflection in daylight. They and ε are means over polarisations. The film is free-standing and has that mean ε, and the sunlight is AM1.5G. The sphere is far smaller than the wavelength, and a value for a range is a mean over photon energy. The dip is the lowest clear local minimum from 390 to 750 nm, and its place is only rough.", "The lowest plasmon is taken as the first energy at which ε₁ rises through zero with an ε₂ under 2, or under 5 if that zero is sharp. The strongest peak of energy loss can lie far higher. Over 8 eV ε₁ often grazes zero, so the plasmon can be many eV wide, and another zero could have counted. Its energy hasn't been tested against measurement."], "structure": {"cell": {"a": 8.406, "c": 20.978}, "sites": [["Y", "6c", 0, 0, 0.2579], ["Y", "18h", 0.158, 0.842, 0.0728], ["Pt", "3a", 0, 0, 0], ["Te", "3b", 0, 0, 0.5], ["Te", "9d", 0.5, 0, 0.5], ["Se", "9e", 0.5, 0, 0]], "relaxed_in": "r²SCAN+rVV10", "starting_structure": "a calculated one from the Alexandria database"}, "values": {"unscreened_plasma_energy_of_free_electrons_eV": 2.24, "polarisation_of_plasmon_and_onset": "none, as they are those of the mean ε", "lowest_plasmon_eV": 15.83, "interband_onset_eV": null, "reflectance_percent": {"450 nm": 23, "550 nm": 27, "633 nm": 31, "650 nm": 32}, "permittivity_at_633_nm": {"ε1": 1.6, "ε2": 6.4}, "dip_in_reflectance": {"wavelength_nm": 400, "reflectance_percent": 21}, "interband_ε2": {"0.5 eV": 42, "0.75 eV": 31, "1 eV": 18, "1.25 eV": 11, "1.5 eV": 8.5, "2 eV": 6.3, "3 eV": 4.4, "5 eV": 9.0}, "colour_CIELAB": {"L*": 60, "a*": 3, "b*": 8, "C*": 8}, "sunlight_absorbed_by_an_opaque_piece_percent": 59, "daylight_through_a_10_nm_film_percent": 57, "width_of_hyperbolic_range_eV": 0.0, "absorption_of_a_small_sphere_in_water_um2_per_um3": {"400 to 700 nm": 20, "700 to 1350 nm": 13}, "mean_interband_ε2_from_800_to_2500_nm": 21}, "ground_state": {"method": "r²SCAN+rVV10", "program": "dft", "energy_above_hull_meV_per_atom": 18, "magnetic_order": "none"}, "notes_on_the_results": {"notes": ["The free electrons' plasma energy is 2.24 eV (2.2 across c and 2.3 along c). The mean ε₁ first rises through zero at 1.59 eV, but with an ε₂ of 8.5 that is too damped to count as a plasmon. The lowest zero that is sharp, or has little loss, is the plasmon at 15.83 eV.", "Up to 8 eV, the mean ε₂ of the transitions between bands has a local peak of 9.7 at 5.5 eV. It is already over 1 at 0.3 eV, the lowest energy that is looked at, so no onset is given. A clear window, in which it stays under 1 just above the plasmon, is looked for only where the plasmon lies under 5 eV.", "At 633 nm, depending on the polarisation, it reflects 33% across c and 26% along c, a contrast of 7 points.", "Between 0.5 and 5 eV, a small sphere of it in water absorbs with its most prominent peak at 2.24 eV, where its cross-section for each volume is 21 μm² per μm³ and ε is 1.9 + 5.4i for the polarisation that absorbs most. By 5 eV that cross-section has risen further, to 37. The sphere's plasmon needs ε₁ near −3.5 and a small ε₂.", "From 5.76 eV to 5.95 eV, ε₁ is negative for one polarisation and positive for another, and that is the widest of several such stretches. But to count as hyperbolic it has to be larger in size than ε₂ in both, and no such range is 0.05 eV wide. Within that stretch it comes nearest at 5.87 eV, where ε is 0.43 + 8.9i across c and −0.46 + 9.1i along c.", "The remaining notes are on the crystal's structure and ground state.", "Spin–orbit coupling takes the ground state's density of states at the Fermi level from 0.37 to 0.28 per eV per atom."]}, "run_times": {"this_property": ["r²SCAN+rVV10 single point with independent-particle optics (16 atoms, 5×5×5 k-mesh, 273 bands, k·p interpolation between the k-points): 2.1 min on 16 vCPUs (Intel Xeon)."]}}